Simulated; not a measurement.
{"formula": "ZnInGaO4", "space_group": "R3m", "property": "a dopant's or impurity's charge states, levels and formation energy", "of": {"defect": "Y on Ga's site"}, "series": ["Guests on Ga's site in ZnInGaO4 (R3m)", "Y on Ga's site in different crystals"], "results": {"r²SCAN": {"method": {"name": "r²SCAN supercell at one k-point, searched from several starting structures in PBEsol, corrected for its size, and set against HSE06's band edges, with the energies of the states that are stable or nearly so from a larger supercell of 175 atoms", "program": "VASP 6.6.1 for the supercells and the alignment of the band edges, and our DFT code for the host's permittivities, gap in HSE06 and competing phases, with our own scripts for the search, the relaxations and the size correction", "known_error": "As it's run here, against 16 measured levels of s and p elements on a site (12 in Si or Ge), this method was 0.09 eV off on average, or 7% of the gap (34% at worst), where guessing mid-gap is 31% off. That passed our mark. It gave no value for 2 more. The tests of the method as it's run here weren't blind: the calculation, and our rules for which values count, were refined after results on those cases had been seen, though nothing was fitted to them. Formation energies were checked only for 8 interstitial 3d metals in Si, and were 0.43 eV (16%) from measured ones on average, and mostly too low.", "formation_energies": "They are VASP's, all lowered by 0.03 eV, which is our DFT code's difference from it on single points at a charge of 0, each with its own elements. That is because VASP's PAW files here are lighter."}, "values": {"host_band_gap_in_HSE06_eV": 3.03, "stable_charges": [0], "transition_levels": [], "formation_energy_with_fermi_level_at_valence_band_top_eV": {"0": 1.21}, "formation_energy_with_fermi_level_in_mid_gap_eV": 1.21, "growth_for_these_energies": {"favours_the_defect": "most", "chemical_potentials_from_elements_at_0_K_eV": {"Y": -8.16, "Ga": -3.76}, "in_equilibrium_with": ["the phases into which the crystal would decompose, in its place", "solid ZnO from the Materials Project", "solid In₂O₃ from the Materials Project", "solid ZnGa₂O₄ from the Materials Project", "solid Y₃In₂Ga₃O₁₂ from the Materials Project"]}}, "bader_charges": {"method": "Bader's partition of r²SCAN's density in our DFT code, on VASP's structures and spins, in units of e. They are usually much smaller than formal charges.", "by_the_cell's_charge": {"0": {"guest": 2.19, "atom_that_it_replaces": 1.99, "nearest_neighbours": [{"element": "O", "count": 5, "mean_charge": -1.36, "in_the_perfect_crystal": -1.33}]}}}, "second_code": {"method": "Our DFT code repeated the stable states in r²SCAN as single points on VASP's structures and spins, with its own PAW files and its own energies of the elements. It then searched each for a lower electronic state, with the spin free and the atoms held. The structures, the band edges, any change in a larger supercell and any hydrogen-like estimate are taken from the first calculation, so those aren't checked. For a localised carrier only the closed shell at its structure was repeated, since its energy is taken from that.", "formation_energy_from_the_elements_in_mid_gap": {"VASP_eV": -3.17, "dft_eV": -3.19, "difference_as_percent": -0.9}, "search_by_charge": {"0": "It found no state more than 0.05 eV lower."}}}, "HSE06": {"method": {"name": "HSE06 supercell at one k-point, with the atoms relaxed from where r²SCAN left them after a search in PBEsol, and corrected for its size, with r²SCAN's changes of energy in a larger supercell of 175 atoms", "program": "Our DFT code, after the semilocal runs in VASP 6.6.1, with our own scripts for the search, the relaxations and the size correction", "known_error": "As it's run here, against 18 measured levels of s and p elements on a site (13 in Si or Ge), this method was 0.08 eV off on average, or 9% of the gap (36% at worst), and mostly too high, where guessing mid-gap is 32% off. That passed our mark. The tests of the method as it's run here weren't blind: the calculation, and our rules for which values count, were refined after results on those cases had been seen, though nothing was fitted to them."}, "values": {"host_band_gap_eV": 3.06, "stable_charges": [0], "further_charges_may_be_stable": true, "transition_levels": []}}, "DD-RSH-CAM": {"method": {"name": "DD-RSH-CAM supercell at one k-point, with the atoms relaxed from where r²SCAN left them after a search in PBEsol, and corrected for its size, with r²SCAN's changes of energy in a larger supercell of 175 atoms", "program": "Our DFT code, after the semilocal runs in VASP 6.6.1, with our own scripts for the search, the relaxations and the size correction", "known_error": "As it's run here, against 16 measured levels of s and p elements on a site (13 in Si or Ge), this method was 0.10 eV off on average, or 10% of the gap (42% at worst), and mostly too high, where guessing mid-gap is 31% off. That passed our mark. It gave no value for 2 more. The tests of the method as it's run here weren't blind: the calculation, and our rules for which values count, were refined after results on those cases had been seen, though nothing was fitted to them."}, "values": {"host_band_gap_eV": 4.49, "stable_charges": null, "transition_levels": [{"charges": "+1/0", "above_valence_band_eV": null, "below_conduction_band_eV": null}]}}}, "formation_energy_from_the_elements_in_mid_gap": {"about": "The guest comes from its element at 0 K, and any atom that it replaces returns to its own, so no compound limits their chemical potentials. The Fermi level is in the middle of HSE06's gap, and each method has its own lowest charge there. The elements have r²SCAN's structures and magnetic orders in each method, but for weak moments and moves worth under 0.05 eV, and any change that r²SCAN found in a larger supercell is added in each. Unless it's noted otherwise, the r²SCAN and rev-vdW-DF2 values are VASP's, shifted by our DFT code's difference from it on single points in r²SCAN. The HSE06 value comes from the same code and supercells as its levels, with no dispersion forces. The rev-vdW-DF2 value comes from single points in VASP on r²SCAN's structures and spins, at each charge within 0.5 eV of the lowest in r²SCAN. HSE06's and rev-vdW-DF2's formation energies haven't been checked against measurements. HSE06's value rests on elemental Y, and a hybrid is poorly suited to a metal with partly filled d bands.", "r²SCAN": {"program": "VASP, shifted towards our DFT code", "charge": 0, "energy_eV": -3.19}, "HSE06": {"program": "our DFT code", "charge": 0, "energy_eV": -3.19, "by_charge_with_fermi_level_at_valence_band_top_eV": {"0": -3.19}}, "rev-vdW-DF2": {"program": "VASP, shifted towards our DFT code", "charge": 0, "energy_eV": -3.02}, "agreement": {"on_the_sign": "they agree", "spread_eV": 0.17, "spread_as_percent_of_the_mean_size": 5}}, "explaining_quantities": {"about": "These are for the first supercell, and the charges that came out stable, except those whose energy is only an estimate. Each functional relaxes from the last one's structure, and stops once it's predicted to gain under 8 meV more (16 in r²SCAN, after its first step), so distances may be a few hundredths of an Å off its own minimum, or still the last one's. One k-point can split bonds that should be equal, by as much as 6% for a soft centre in a narrow gap, and so a splitting of that size doesn't show a real distortion. A guest's move off its site may be false too. Orbitals are Kohn–Sham ones at the supercell's one k-point, which misses the band edges, and count from that functional's own valence-band top with no correction for the cell's charge, so they aren't transition levels. The nearest atoms needn't all be bonded.", "host_band_edges_on_r²SCAN's_structure_with_the_mean_potentials_aligned": {"r²SCAN": {"valence_band_top_eV": 0.0, "conduction_band_bottom_eV": 1.76}, "HSE06": {"valence_band_top_eV": -0.96, "conduction_band_bottom_eV": 2.07}}, "host_static_permittivity_in_r²SCAN_principal_values": [9.4, 9.4], "r²SCAN": {"moments_and_shares": "within VASP's atomic spheres", "nearest_atoms_of_the_replaced_atom_Å": {"O": [1.91, 1.91, 1.91, 1.95, 1.97]}, "by_charge": {"+1": {"is_settled": false, "nearest_atoms_Å": {"O": [2.1, 2.1, 2.15, 2.16, 2.21]}, "guest_off_its_site_Å": 0.04, "largest_move_of_a_host_atom_Å": 0.38, "percent_of_the_trapped_carrier_on_the_guest": 1}, "0": {"nearest_atoms_Å": {"O": [2.12, 2.13, 2.13, 2.18, 2.21]}, "guest_off_its_site_Å": 0.05, "largest_move_of_a_host_atom_Å": 0.29, "the_cell's_moment_μB": 0, "highest_filled_orbital": {"eV": -0.08, "percent_on_the_guest": 0}, "lowest_empty_orbital": {"eV": 2.86, "percent_on_the_guest": 1}}}}, "HSE06": {"moments_and_shares": "Hirshfeld's and Voronoi's, in our DFT code", "nearest_atoms_of_the_replaced_atom_Å": {"O": [1.91, 1.91, 1.91, 1.95, 1.97]}, "by_charge": {"0": {"nearest_atoms_Å": {"O": [2.11, 2.11, 2.11, 2.17, 2.19]}, "guest_off_its_site_Å": 0.05, "largest_move_of_a_host_atom_Å": 0.26, "the_cell's_moment_μB": 0, "highest_filled_orbital": {"eV": -0.09, "percent_on_the_guest": 0}, "lowest_empty_orbital": {"eV": 4.18, "percent_on_the_guest": 1}}}}, "DD-RSH-CAM": {"moments_and_shares": "Hirshfeld's and Voronoi's, in our DFT code", "nearest_atoms_of_the_replaced_atom_Å": {"O": [1.91, 1.91, 1.91, 1.95, 1.96]}, "by_charge": {"+2": {"is_settled": false, "nearest_atoms_Å": {"O": [2.04, 2.08, 2.09, 2.11, 2.22]}, "guest_off_its_site_Å": 0.46, "largest_move_of_a_host_atom_Å": 1.19, "the_cell's_moment_μB": 0, "highest_filled_orbital": {"eV": -0.07, "percent_on_the_guest": 0}, "lowest_empty_orbital": {"eV": 5.42, "percent_on_the_guest": 1}}, "+1": {"is_settled": false, "nearest_atoms_Å": {"O": [2.11, 2.11, 2.12, 2.15, 2.22]}, "guest_off_its_site_Å": 0.02, "largest_move_of_a_host_atom_Å": 0.29, "the_cell's_moment_μB": 1, "moment_on_the_guest_μB": 0.0, "highest_filled_orbital": {"eV": -0.03, "percent_on_the_guest": 0}, "lowest_empty_orbital": {"eV": 3.12, "percent_on_the_guest": 0}}, "0": {"is_settled": false, "nearest_atoms_Å": {"O": [2.11, 2.11, 2.11, 2.16, 2.18]}, "guest_off_its_site_Å": 0.03, "largest_move_of_a_host_atom_Å": 0.25, "the_cell's_moment_μB": 0, "highest_filled_orbital": {"eV": -0.04, "percent_on_the_guest": 0}, "lowest_empty_orbital": {"eV": 5.65, "percent_on_the_guest": 1}}}}}, "structure": {"host": {"relaxed_in": "r²SCAN", "relaxed_by": "our DFT code", "cell": {"a": 3.311, "c": 25.765}, "sites": [["Zn", "3a", 0, 0, 0], ["In", "3a", 0, 0, 0.2157], ["Ga", "3a", 0, 0, 0.4317], ["O", "3a", 0, 0, 0.0977], ["O", "3a", 0, 0, 0.3553], ["O", "3a", 0, 0, 0.5074], ["O", "3a", 0, 0, 0.9235]], "starting_structure": "a calculated one from the Materials Project"}, "defect_in_r²SCAN": {"supercell_vectors_Å": [[-4.966, -8.601, 0.0], [4.966, -8.601, 0.0], [-1.655, -4.779, 8.588]], "the_16_nearest_atoms_from_the_guest_by_charge_Å": {"+1, not settled": [["O", 1.82, 1.06, 0.03], ["O", -0.01, -2.1, 0.03], ["O", -0.02, 0.01, 2.15], ["O", -1.86, 1.07, -0.27], ["O", -0.03, 0.02, -2.21], ["Zn", -1.74, 1.01, -2.42], ["Zn", 1.69, 0.99, -2.54], ["Zn", -0.02, -1.96, -2.54], ["Ga", 1.68, -2.9, 0.04], ["Ga", 3.35, 0.0, 0.04], ["Ga", -1.68, -2.92, 0.06], ["Ga", 1.69, 2.92, 0.06], ["Ga", -1.68, 2.95, 0.03], ["Ga", -3.39, -0.02, 0.03], ["In", 1.67, 0.96, 3.11], ["In", 0.01, -1.93, 3.11]], "0": [["O", -1.84, 1.06, 0.01], ["O", 1.84, 1.06, 0.02], ["O", 0.0, -2.13, 0.02], ["O", -0.01, 0.0, 2.18], ["O", -0.01, 0.0, -2.21], ["Zn", 1.7, 0.98, -2.52], ["Zn", 0.0, -1.97, -2.52], ["Zn", -1.72, 0.98, -2.53], ["Ga", 3.36, 0.0, 0.05], ["Ga", 1.69, -2.91, 0.05], ["Ga", -1.68, 2.92, 0.05], ["Ga", -3.37, 0.0, 0.05], ["Ga", -1.68, -2.92, 0.06], ["Ga", 1.68, 2.92, 0.06], ["In", 0.0, -1.92, 3.12], ["In", 1.66, 0.96, 3.12]]}}}, "notes": {"on all the methods": ["Charges from +2 to −2 were calculated, in a supercell of 63 atoms whose images lie 9.9 Å apart. There, at one mean-value k-point, away from Γ, VASP relaxed 25 defect structures with PBEsol, and then, with r²SCAN, the best at each charge that the defect held. A relaxation stops, often at its first step in the second functional, once it is predicted to gain under 4 meV more in the first or 8 meV in the second (16 after its first step), and that gain is counted. One that runs out of steps may have up to 50 meV left. The size correction (after Kumagai and Oba) uses a static permittivity of 9.4 to 13.0 by axis. Of the structures in PBEsol, 4 began from random distortions, at a charge of 0. Where PBEsol left other forms near the best there, the lowest few were relaxed in r²SCAN too. That stage found no clearly lower state that is counted.", "An electron that might trap itself beside it wasn't sought.", "Only the nearest neighbours are listed, so longer bonds may be left out.", "Every value leaves out spin–orbit coupling, which in r²SCAN narrows the host's gap by 0.02 eV (1%).", "The host was relaxed with its symmetry kept. On a coarser k-mesh that both codes took, VASP's gap with the supercell's PAW files differs from our DFT code's in HSE06 by −0.051 eV (−1.7%), and in DD-RSH-CAM by −0.065 eV (−1.5%). The conduction-band bottom is set by our DFT code's gap, so depths below it from VASP's cells would change by as much against VASP's own.", "DD-RSH-CAM's share of exact exchange comes from the electronic permittivity in r²SCAN, and wasn't made self-consistent. Fitted to the screening in the random-phase approximation on r²SCAN's bands, its inverse range is 1.45 Å⁻¹.", "The search can still miss a lower structure. In 91 settled defects of a random sample, twelve further random starting structures at each charge that they held lowered the least energy at some Fermi level by over 0.1 eV in 11, in r²SCAN's first supercell. The median of those falls was 0.4 eV (17% of the gap), and the largest 1.9 eV. Counting unstable charges too, 27 of 424 states fell by over 0.1 eV. This record's values include no such further random structures.", "To scale any error here, 0.1 eV is 3.3% of this crystal's gap in HSE06. The tests and other runs of ours that the methods' notes cite mostly used earlier builds of the programs."], "on r²SCAN": ["Aligned by the mean electrostatic potential, HSE06's valence-band top lies 0.96 eV below r²SCAN's, and its conduction-band bottom 0.32 eV above r²SCAN's, whose gap is 1.76 eV with the supercell's settings. Unless it is said below, a deep level stays put while those edges move, so its depth changes by that edge's shift.", "With r²SCAN, VASP also relaxed the states that are stable or nearly so in a larger supercell, of 175 atoms whose images lie 12.8 Å apart, and corrected them likewise. That changed their energies by −0.05 eV at +1 with the hole trapped and −0.13 eV at 0. The results include those changes, while the structures and the relaxation that follows a capture are the first cell's. Any other charge takes the change of the nearest one that was repeated without a trapped carrier. Counting from the valence-band top, the first cell alone gave (+1/0) at 0.34 eV. Not all of that is settled. A still larger cell might move the formation energy by up to as much again, either way.", "At a charge of 0, it has 5 O at 2.12 to 2.21 Å, where Ga had 5 O at 1.91 to 1.97 Å. At a charge of +1 the defect has the localised hole. 27% of its orbital is on one Zn, with 48% in all on four O nearby. The Zn's 4 bonds to O, of 1.95 to 2.00 Å, shorten by 0.01 Å.", "These energies put the crystal 22 meV per atom above its competing phases of other formulas, which is within the functional's error, so it is taken as level with them, which narrows the chemical potentials' range or fixes them.", "The following capture's numbers are only for information, and aren't settled, since the energy of one of its two charges isn't. At a charge of +1 the defect can capture an electron from the conduction-band bottom, which frees 2.77 eV. The atoms then move, by 2.2 amu^½ Å in mass-weighted distance, and give 0.69 eV to phonons, so the emission peaks at 2.08 eV. Of that relaxation, 0.28 eV is the correction for the cell's size, mostly for the ions' polarisation beyond it. The motion and its forces are only those within the cell. By the forces that set off that motion, the phonons' mean energy is 55 meV, and so the Huang–Rhys factor is 13. That makes the band 0.46 eV wide at half its height in the cold, and 0.52 eV at 300 K. The two states' parabolas cross 1.6 eV up, which is the classical barrier to capture without light. Any error in HSE06's gap passes into these energies.", "A hole traps itself beside it by 0.26 eV, and in the perfect crystal by perhaps 0.25 eV, so the defect hardly binds it, and the energy and levels at a charge of +1 aren't counted.", "These numbers aren't settled, and are only for information. With the Fermi level at the valence-band top, the formation energy came out at 2.07 eV at a charge of +2 and 0.95 eV at +1. A localised carrier's energy is from an orbital of the distorted cell without it, and moves with its band edge from r²SCAN to HSE06. Counted from the valence-band top, the runs put the level (+1/0) at 0.26 eV.", "O₂ is taken as no richer than at 1000 K and 1 bar, and all else is at 0 K.", "In GaN, two holes that spread as far over their neighbours as this one still came out about 0.2 eV too deep, or 6% of its gap, in the larger supercell. HSE06 often makes so wide a gap too narrow, by a few tenths of an eV or, in the widest, by over 2 eV, so levels may lie further from one edge or both than is given, and one just inside the true gap may be missed. The edges' error also passes into the formation energies of charged states, and of those with a shallow or localised carrier.", "The chemical potentials rest on energies at 0 K in r²SCAN, by our DFT code, of the elements, the host and any competing phases, each relaxed within its symmetry and searched for lower magnetic states in small cells. Those phases were picked from lists of known and predicted crystals by earlier calculations and learned potentials' estimates, so one may have been missed. Unmeasured cells that seem to be only the host with a little of the guest weren't counted.", "The formation energy depends only on the difference between the two chemical potentials, and other pairs may give the same.", "The potentials depend on a compound of which our lists have no measured structure. If it isn't really so stable, the defect would usually cost less."], "on HSE06": ["Our DFT code then relaxed the perfect cell and three of the defect's structures in HSE06, on the same lattice. The perfect cell's atoms moved by up to 0.01 Å, which gained 0.02 eV, and the defect's structures were given the same moves beforehand. The valence-band top and the gap of 3.06 eV are HSE06's by our DFT code for the crystal's own cell, whose atoms were relaxed likewise, but on a k-mesh and with its symmetry kept. That widened the gap by 0.03 eV.", "The study in r²SCAN has these doubts. A hole traps itself beside it by 0.26 eV, and in the perfect crystal by perhaps 0.25 eV, so the defect hardly binds it, and the energy and levels at a charge of +1 aren't counted. The hybrid started only from its structures, so a level beside a charge of +1 isn't settled here either.", "At each structure's end our DFT code searched for a lower electronic state, with the net spin free. The atoms were held in that search, so it can miss a state that is lower only once they have moved. For the states that count it found none more than 0.03 eV lower.", "With r²SCAN, VASP also relaxed the states that are stable or nearly so in a larger supercell, of 175 atoms whose images lie 12.8 Å apart, and corrected them likewise. That changed their energies by −0.05 eV at +1 and −0.13 eV at 0. HSE06 wasn't run in that cell, and its energies at those charges are given the same changes. Any other charge takes the change of the nearest one that was repeated without a trapped carrier. Where its own hole is spread and not trapped, that state takes the change of the one without it.", "The defect is neutral at every Fermi level, with no level found in the gap. No positive state was found to be stable in the gap (though the crossing (+1/0) lies only 0.03 eV inside the valence band). No negative state was found to be stable in the gap.", "Counting from the valence-band top, the study from r²SCAN's energies, in HSE06's gap of 3.03 eV on r²SCAN's structure, has (+1/0) at 0.25 eV. That study's energy at a charge of +1 isn't plain r²SCAN's, whose self-interaction tends to spread a carrier. The trapped hole's energy is taken from its orbital, as calculated in the same structure without that carrier. Not all of that study's levels are settled.", "At a charge of 0, it has 5 O at 2.11 to 2.19 Å, where Ga had 5 O at 1.91 to 1.97 Å.", "At a charge of +2 it can rearrange, but the best such structure that was found misses being stable by 0.67 eV where it comes nearest: it has 5 O at 2.04 to 2.23 Å, where Ga had 5 O at 1.91 to 1.97 Å, and lies 0.5 Å off the site, and one O atom has moved 1.1 Å off its site, and two O have formed a bond of 1.46 Å.", "The defect's own relaxation in HSE06 gained 0.07 eV at +2, 0.03 eV at +1 and 0.03 eV at 0.", "HSE06 often makes so wide a gap too narrow, by a few tenths of an eV or, in the widest, by over 2 eV, so levels may lie further from one edge or both than is given, and one just inside the true gap may be missed."], "on DD-RSH-CAM": ["Our DFT code then relaxed the perfect cell and three of the defect's structures in DD-RSH-CAM, on the same lattice. The perfect cell's atoms moved by up to 0.02 Å, which gained 0.06 eV, and the defect's structures were given the same moves beforehand. The valence-band top and the gap of 4.49 eV are DD-RSH-CAM's by our DFT code for the crystal's own cell, whose atoms were relaxed likewise, but on a k-mesh and with its symmetry kept. That widened the gap by 0.06 eV. DD-RSH-CAM's share of exact exchange falls from 100% at short range to 24% at long range, which is the inverse of the crystal's electronic permittivity, and is half way between at 0.3 Å.", "The study in r²SCAN has these doubts. A hole traps itself beside it by 0.26 eV, and in the perfect crystal by perhaps 0.25 eV, so the defect hardly binds it, and the energy and levels at a charge of +1 aren't counted. The hybrid started only from its structures, so a level beside a charge of +1 isn't settled here either.", "At a charge of +2, some of the holes are in a bond between the host's own O atoms. In DD-RSH-CAM the lowest such bond that we found in the perfect crystal, calculated likewise, has its own level (+2/0) 1.17 eV above the valence-band top. The defect's state in DD-RSH-CAM lies 0.77 eV higher than it would with such holes in such bonds far away (by that bond's energy in the first supercell), so they are taken as the host's, and that method counts no charge from +2 up. Whether a charge more positive than +1 is stable isn't known.", "At each structure's end our DFT code searched for a lower electronic state, with the net spin free. The atoms were held in that search, so it can miss a state that is lower only once they have moved. For the states that count it found none more than 0.03 eV lower.", "With r²SCAN, VASP also relaxed the states that are stable or nearly so in a larger supercell, of 175 atoms whose images lie 12.8 Å apart, and corrected them likewise. That changed their energies by −0.05 eV at +1 and −0.13 eV at 0. DD-RSH-CAM wasn't run in that cell, and its energies at those charges are given the same changes. Any other charge takes the change of the nearest one that was repeated without a trapped carrier. Where its own hole is spread and not trapped, that state takes the change of the one without it.", "As the Fermi level rises through the gap, the defect's charge seems to go from +2 to +1, then 0. (+2/+1) isn't settled, and came out 0.50 eV above the valence-band top and 3.99 eV below the conduction-band bottom. (+1/0) isn't settled, and came out 0.95 eV above the valence-band top and 3.54 eV below the conduction-band bottom. No negative state was found to be stable in the gap.", "Counting from the valence-band top, the study from r²SCAN's energies, in HSE06's gap of 3.0 eV, has (+1/0) at 0.25 eV. That puts (+1/0) 2.77 eV below HSE06's conduction-band bottom. That study's energy at a charge of +1 isn't plain r²SCAN's, whose self-interaction tends to spread a carrier. The trapped hole's energy is taken from its orbital, as calculated in the same structure without that carrier. Not all of that study's levels are settled.", "At a charge of 0, it has 5 O at 2.11 to 2.18 Å, where Ga had 5 O at 1.91 to 1.96 Å. At a charge of +1, with one unpaired electron and 76% of the atoms' spin on one O, it has 5 O at 2.11 to 2.22 Å, where Ga had 5 O at 1.91 to 1.96 Å. At a charge of +2, it has 5 O at 2.04 to 2.22 Å, where Ga had 5 O at 1.91 to 1.96 Å, and lies 0.5 Å off the site, and one O atom has moved 1.2 Å off its site, and two O have formed a bond of 1.44 Å.", "The defect's own relaxation in DD-RSH-CAM gained 0.14 eV at +2, 0.43 eV at +1 and 0.03 eV at 0.", "The following capture's numbers are only for information, and aren't settled, since its level isn't. At a charge of +1 the defect can capture an electron from the conduction-band bottom, which frees 3.54 eV. The atoms then move, by 3.0 amu^½ Å in mass-weighted distance, and give 1.15 eV to phonons, so the emission peaks at 2.38 eV. Of that relaxation, 0.27 eV is the correction for the cell's size, mostly for the ions' polarisation beyond it. The motion and its forces are only those within the cell. By the forces that set off that motion, the phonons' mean energy is 45 meV, and so the Huang–Rhys factor is 26. That makes the band 0.54 eV wide at half its height in the cold, and 0.64 eV at 300 K. The two states' parabolas cross 1.2 eV up, which is the classical barrier to capture without light. Any error in DD-RSH-CAM's gap passes into these energies.", "In our tests on oxides of Zn, Cd or main-group metals, DD-RSH-CAM's gap was usually wider than the measured one, in nine of them by 0.7 eV on average. So this gap may be too wide, and levels may lie nearer one edge or both than is given.", "The search can miss holes that are trapped on separate anions, and the hybrid was given a further start for them only where its notes say so, on one choice of atoms. So a state with several holes may lie lower than any here, by some tenths of an eV or more, which would move or add levels on the valence band's side.", "This Y has no valence electron left to give once the defect's charge is 0, so at +2 the further holes are on the host's atoms."]}, "run_times": ["HSE06 single point, with a search for lower states, in our DFT code (63 atoms): 171 s on 8 vCPUs (AMD EPYC).", "HSE06 relaxation, with a search for lower states, in our DFT code (63 atoms): 124 s on 8 vCPUs (AMD EPYC).", "HSE06 band edges of the host in our DFT code (7 atoms): 11 s on 16 vCPUs (AMD EPYC).", "HSE06 relaxation of the host's own cell in our DFT code (7 atoms): 36 s on 8 vCPUs (AMD EPYC).", "HSE06 band edges of the host in our DFT code (7 atoms): 19 s on 8 vCPUs (AMD EPYC).", "HSE06 relaxation, with a search for lower states, in our DFT code, 2 runs (63 atoms): 16 to 17 s each on one H200.", "HSE06 relaxation, with a search for lower states, in our DFT code (63 atoms): 25 s on one H100.", "DD-RSH-CAM single point, with a search for lower states, in our DFT code (63 atoms): 296 s on 8 vCPUs (AMD EPYC).", "DD-RSH-CAM relaxation, with a search for lower states, in our DFT code (63 atoms): 214 s on 8 vCPUs (AMD EPYC).", "DD-RSH-CAM band edges of the host in our DFT code (7 atoms): 19 s on 16 vCPUs (AMD EPYC).", "DD-RSH-CAM relaxation of the host's own cell in our DFT code (7 atoms): 60 s on 8 vCPUs (AMD EPYC).", "DD-RSH-CAM band edges of the host in our DFT code (7 atoms): 63 s on 8 vCPUs (Intel Xeon).", "DD-RSH-CAM relaxation, with a search for lower states, in our DFT code, 3 runs (63 atoms): 27 to 67 s each on one H200.", "DD-RSH-CAM single point, with a search for lower states, in our DFT code (63 atoms): 22 s on one H100.", "HSE06 single point of a reference in our DFT code, 2 runs (2 to 4 atoms): 32 to 37 s each on 8 vCPUs (AMD EPYC).", "r²SCAN single point, with a search for lower states, in our DFT code, 3 runs (63 atoms): 30 to 41 s each on 8 vCPUs (AMD EPYC).", "r²SCAN single point of a reference in our DFT code, 2 runs (2 to 4 atoms): 4 to 11 s each on 8 vCPUs (AMD EPYC, Intel Xeon)."]}